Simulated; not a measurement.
{"formula": "MnCu7", "space_group": "Fm-3m", "property": "relaxed structure and formation energy", "method": {"name": "r²SCAN", "program": "dft", "known_error": "On magnetic metals in our tests, it missed measured formation enthalpies by 0.08 eV per atom and volumes by 2% on average. Its competing phases and elements may have used one too. Put on one zero, their energies agreed within 0.13 meV per atom in nine of ten, but about one magnetic run in fifty ended in another state."}, "notes": ["A learned potential took the relaxation's first steps, and DFT finished it. No distortion of lower symmetry was looked for, except any that an order of spins or orbitals brings, so the crystal may be unstable against one.", "The hull is built from a list of measured and predicted phases of these elements, in the same method. Most of those were relaxed by a learned potential and then loosely by DFT, which in a few left the potential's cell as it was.", "In our tests the cohesive energies of 22 transition metals missed by 0.4 eV per atom on average, and a compound carries its elements' errors in proportion.", "The states at the Fermi level are averaged over about 0.1 eV.", "A label such as Cu1 counts that element's sites, in the structure's order.", "The formation energy is relative to antiferromagnetic δ-Mn (lower in r²SCAN than its usual form) and fcc Cu.", "Our list of phases has no other structure of this formula, so none was compared.", "r²SCAN can give a metal moments that are too large, or that the real one lacks, and can choose the wrong order."], "caution": "Some of these results are doubtful; see the notes after them.", "values": {"formation_energy_eV_per_atom": 0.015, "energy_above_hull_meV_per_atom": 37, "cohesive_energy_eV_per_atom": 3.8, "band_gap_eV": 0.0, "states_at_fermi_level_per_eV_per_atom": 0.33, "unenhanced_sommerfeld_coefficient_mJ_per_K2_per_mol_of_atoms": 0.78, "density_g_per_cm3": 8.72, "volume_Å3_per_atom": 11.9, "magnetic_order": "antiferromagnetic", "kind_of_order_is_decided_in_this_method": true, "net_moment_μB_per_formula_unit": 0.0, "dimensions_of_bonding": 3, "is_polar": false, "nearest_neighbours_Å": {"Cu–Cu": 2.56, "Mn–Cu": 2.56}, "neighbours": {"Mn": "12 Cu at 2.56 Å [cuboctahedron]", "Cu1": "12 Cu at 2.56 Å [cuboctahedron]", "Cu2": "2 Mn at 2.56 Å and 10 Cu at 2.56 Å [cuboctahedron]"}, "lowest_mixture_of_other_formulas": [{"formula": "MnCu4", "space_group": "I4/m", "share_of_atoms": 0.625, "formation_energy_eV_per_atom": -0.036, "structure_is_by_analogy": true}, {"formula": "Cu", "share_of_atoms": 0.375}], "energy_above_that_mixture_meV_per_atom": 37}, "structure": {"cell": {"a": 7.248}, "sites": [["Mn", "4a", 0, 0, 0], ["Cu", "4b", 0.5, 0.5, 0.5], ["Cu", "24d", 0, 0.25, 0.25]], "relaxed_in": "r²SCAN", "before_relaxation": {"source": "an ordered model of a disordered alloy, made by putting other elements into a structure from the Materials Project or the Crystallography Open Database and relaxing it with the learned potential PET-OMat", "space_group": "Fm-3m", "cell": {"a": 7.289}, "sites": [["Mn", "4a", 0, 0, 0], ["Cu", "4b", 0.5, 0.5, 0.5], ["Cu", "24d", 0, 0.25, 0.25]]}}, "notes_on_the_results": {"notes": ["In its magnetic order, a distortion strains the crystal by up to 0.5%, which is averaged out in the structure that is given."]}, "run_times": {"relaxation_and_ground_state": ["The learned potential PET-OMat, first guess at the structure, which DFT may not use (8 atoms): 9 s on 4 vCPUs (AMD EPYC).", "r²SCAN single point, 8 runs (spin-polarised): from 5 s (8 atoms, 5×5×5 k-mesh) to 2.0 min (16 atoms, 490 k-points) on 4 vCPUs, summing to 4.8 min.", "r²SCAN relaxation (8 atoms, 432 k-points, spin-polarised, 4 steps): 14 s on 4 vCPUs (Intel Xeon 6975P-C).", "r²SCAN relaxation (16 atoms, 490 k-points, spin-polarised, 5 steps): 4 s on one H100 GPU.", "r²SCAN single point (16 atoms, 490 k-points, spin-polarised): 41 s on one H100 GPU.", "r²SCAN relaxation (16 atoms, 490 k-points, spin-polarised, 5 steps): 2.0 min on one H100 GPU.", "r²SCAN single point with band energies (16 atoms, 490 k-points, bands at 138 k-points, spin-polarised): 4 s on one H100 GPU.", "Together these used 21 vCPU-minutes and 2.8 min of an H100."]}}